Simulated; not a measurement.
{"formula": "PdPtAgAl", "space_group": "P4mm", "property": "optical response and colour of a metal", "method": {"name": "r²SCAN", "program": "dft", "known_error": "In our tests on 21 metals, its reflectance near 633 nm missed the measured one by 4 percentage points in the median, but by 19 to 28 in copper, TiN and AuAl₂, and in an earlier test by 38 in VN."}, "notes": ["The spectrum is that of independent particles, without local fields or spin–orbit coupling. The free electrons' damping isn't calculated, but taken as 0.1 eV. The transitions between bands are smeared by 0.1 eV, and their lifetimes, which would smooth peaks and dips, are left out.", "A reflectance is a flat surface's at normal incidence, and the colour is that of its mirror reflection in daylight. They and ε are means over polarisations. The film is free-standing and has that mean ε, and the sunlight is AM1.5G. The sphere is far smaller than the wavelength, and a value for a range is a mean over photon energy.", "r²SCAN puts the filled d bands of Ag too high, so any transitions from them begin too low, in a true metal by some tenths of an eV.", "The lowest plasmon is taken as the first energy at which ε₁ rises through zero with an ε₂ under 2, or under 5 if that zero is sharp."], "values": {"unscreened_plasma_energy_of_free_electrons_eV": 6.97, "least_unscreened_plasma_energy_over_polarisations_eV": 6.55, "polarisation_of_plasmon_and_onset": "along c", "lowest_plasmon_eV": null, "interband_onset_eV": null, "reflectance_percent": {"450 nm": 53, "550 nm": 58, "633 nm": 68, "650 nm": 68}, "permittivity_at_633_nm": {"ε1": -11, "ε2": 13}, "interband_ε2": {"0.5 eV": 23, "0.75 eV": 27, "1 eV": 21, "1.25 eV": 20, "1.5 eV": 17, "2 eV": 12, "3 eV": 8.2, "5 eV": 5.1}, "plasmonic_quality_−ε1/ε2_at_633_nm": 0.78, "colour_CIELAB": {"L*": 82, "a*": 4, "b*": 7, "C*": 8}, "sunlight_absorbed_by_an_opaque_piece_percent": 32, "daylight_through_a_10_nm_film_percent": 35, "width_of_hyperbolic_range_eV": 0.0, "absorption_of_a_small_sphere_in_water_um2_per_um3": {"400 to 700 nm": 24, "700 to 1350 nm": 4.6}, "mean_interband_ε2_from_800_to_2500_nm": 22}, "structure": {"cell": {"a": 2.894, "c": 7.227}, "sites": [["Pd", "1a", 0, 0, 0], ["Pt", "1a", 0, 0, 0.4317], ["Ag", "1b", 0.5, 0.5, 0.7199], ["Al", "1b", 0.5, 0.5, 0.2174]], "relaxed_in": "r²SCAN", "starting_structure": "a calculated one from the Alexandria database"}, "ground_state": {"method": "r²SCAN", "program": "dft", "energy_above_hull_meV_per_atom": 14, "magnetic_order": "none"}, "notes_on_the_results": {"notes": ["The free electrons' plasma energy is 6.97 eV (6.5 across c and 7.8 along c). The plasmon is given for light polarised along c, where the crystal conducts best. That polarisation's ε₁ first rises through zero at 3.39 eV, but with an ε₂ of 6.6 that is too damped to count as a plasmon. That polarisation has no plasmon up to 24 eV.", "Up to 8 eV, the mean ε₂ of the transitions between bands has a local peak of 28 at 0.7 eV. For light polarised along c, the ε₂ of the transitions between bands is already over 1 at 0.3 eV, the lowest energy that is looked at, so no onset is given.", "At 633 nm, by axis, ε is −9.2 + 16i across c and −13 + 9.0i along c. Depending on the polarisation, it reflects 64% across c and 75% along c, a contrast of 12 points by the unrounded values.", "The absorption of a small sphere of it in water has no strong, clear peak between 0.5 and 5 eV, but rises to 70 μm² per μm³ by 5 eV. The sphere's plasmon needs ε₁ near −3.5 and a small ε₂.", "From 3.40 eV to 3.82 eV, ε₁ is negative for one polarisation and positive for another, and that is the widest of several such stretches. But to count as hyperbolic it has to be larger in size than ε₂ in both, and no such range is 0.05 eV wide. Within that stretch it comes nearest at 3.64 eV, where ε is −1.9 + 7.1i across c and 0.68 + 7.5i along c."]}, "run_times": {"this_property": ["r²SCAN single point with independent-particle optics (4 atoms, 968 k-points, 484-point k-mesh for the optics, 60 bands, k·p interpolation between the k-points): 38 s on 4 vCPUs (AMD EPYC)."]}}